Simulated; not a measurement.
{"formula": "ErAuAl", "space_group": "Pnma", "property": "electric field gradients and quadrupole couplings", "method": {"name": "r²SCAN", "program": "our DFT code", "known_error": "These runs use's own PAW data, which differ from the ground state's."}, "notes": ["The gradients are for atoms at rest. Vzz is the tensor's principal value of largest size. A coupling is the size of eQVzz/h, for the isotope's tabulated quadrupole moment Q (Stone, IAEA, INDC(NDS)-0833, 2021).", "Spin–orbit coupling is left out, which can move the gradients at and beside Au. In our tests it moved some heavy elements' by next to nothing, and Bi's in Bi₂Se₃ by over half.", "In our tests on five metals of lanthanides with 4f in the core, each relaxed in both codes, our DFT code's and VASP's gradients at atoms other than the lanthanide and Pt differed by up to a quarter, and small ones and their asymmetries by more.", "Any hyperfine field from the 4f moments of Er is left out.", "The remaining notes are on the crystal's structure and ground state.", "Er is calculated as trivalent, with its 4f electrons held in the core, so their moment and levels are left out. Its PAW file is pslibrary's, regenerated with an added f projector that was set by agreement with VASP.", "The ground state's values with spin–orbit coupling are our DFT code's without it, plus the changes that VASP finds in r²SCAN, since our DFT code can't add it with our PAW files that hold 4f electrons in the core."], "caution": "Some of these results are doubtful; see the notes after them.", "values": {"sites": {"Er": {"Vzz_1e21_V_per_m2": null}, "Au": {"Vzz_1e21_V_per_m2": 12.0, "asymmetry": 0.69, "Vzz_axis": "towards a neighbouring Al", "isotope": "197Au", "quadrupole_coupling_size_MHz": 159, "highest_NQR_line_MHz": 85.3}, "Al": {"Vzz_1e21_V_per_m2": 1.85, "asymmetry": 0.2, "isotope": "27Al", "quadrupole_coupling_size_MHz": 6.57, "highest_NQR_line_MHz": 1.95}}}, "structure": {"cell": {"a": 7.1, "b": 4.417, "c": 7.72}, "sites": [["Er", "4c", 0.0083, 0.25, 0.1987], ["Au", "4c", 0.2848, 0.25, 0.9057], ["Al", "4c", 0.1743, 0.25, 0.5783]], "relaxed_in": "r²SCAN", "starting_structure": "a calculated one from the Materials Project"}, "ground_state": {"method": "r²SCAN", "program": "our DFT code", "energy_above_hull_meV_per_atom": 0, "magnetic_order_without_4f_moments": "none"}, "notes_on_the_results": {"notes": ["In 10²¹ V/m², Vzz comes out as +6.92 (asymmetry 0.51) at Er. That isn't given as a value, since the 4f electrons are frozen as a round shell, which leaves out their own gradient.", "By Löwdin's projections in our DFT code, Au's d orbitals hold 9.49 electrons, and dxy + dx²−y² − (dxz + dyz)/2 − dz² is −0.02, with z along the axis of Vzz. These counts move charge from anions to cations, so they compare only between sites with like neighbours, and to about 0.03 electron. A positive imbalance makes Vzz more positive, but uneven p orbitals, which aren't counted, often outweigh it.", "The gradient at Au is less sure than the known error says. Those of linear gold(I) were 11 to 38% too small, and those of square-planar gold(III) up to 1.9 mm/s off, most of all where the measured one is near zero.", "At Al, a coarser mesh of k-points may change the gradient by up to a quarter, or by 0.04 × 10²¹ V/m² where it is small."]}, "run_times": {"this_property": ["Our DFT code, r²SCAN single point with electric field gradients (12 atoms, 770 k-points): 34 s on 4 vCPUs (AMD EPYC).", "Our DFT code, r²SCAN single point with electric field gradients on a coarser k-mesh as a check (12 atoms, 400 k-points): 73 s on 4 vCPUs (Intel Xeon).", "Our DFT code, r²SCAN single point (12 atoms, 400 k-points): 16 s on 16 vCPUs (AMD EPYC).", "Together these used 11 vCPU-minutes."]}}